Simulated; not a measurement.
{"formula": "CrNi2Ir", "space_group": "I-4m2", "property": "magnetocrystalline anisotropy and orbital moments", "method": {"name": "r²SCAN with spin–orbit coupling, in the projected form, by second variation, summed by tetrahedra", "program": "dft", "known_error": "On 20 ferromagnetic metals in our tests, given their measured structures and orders, it had the measured easy direction for 16 and the anisotropy constant within a factor of two for 10, but another order can reverse its sign. r²SCAN has no unique form for spins that can tilt. On 60 random magnets with small cells, in the DFT code but with smearing, older PAW data and coarser k-meshes, the spin–orbit part in its multicollinear form, which we trust less, differed from the projected form's by a median of 21%, and had the other sign for 6. In the projected form, second variation came within 10% of self-consistent runs for 56 of the 58 of those that had both."}, "notes": ["With so heavy an element, second variation can be a third off a self-consistent result.", "The anisotropy is for 0 K, and includes the dipolar energy. We haven't tested the orbital moments against measurements.", "The remaining notes are on the crystal's structure and ground state.", "r²SCAN puts the magnetic metals Cr, Fe and Co too low in energy beside many of their compounds, so one that has been made can seem unstable, most of all where that element is among its competing phases.", "r²SCAN can give a metal moments that are too large, or that the real one lacks, and can choose the wrong order."], "structure": {"cell": {"a": 3.621, "c": 7.285}, "sites": [["Cr", "2a", 0, 0, 0], ["Ni", "2b", 0, 0, 0.5], ["Ni", "2c", 0, 0.5, 0.25], ["Ir", "2d", 0, 0.5, 0.75]], "relaxed_in": "r²SCAN", "starting_structure": "a calculated one from the Alexandria database"}, "values": {"anisotropy_constant_MJ_per_m3": 7.04, "anisotropy_energy_meV_per_magnetic_atom": 1.0, "easy_axis": "[1 −1 0]", "hard_axis": "[110]", "direction_is_clear_of_the_k_point_error": true, "orbital_moments_μB": {"spins along [1 −1 0]": {"Cr": 0.034, "Ni1": 0.01}, "spins along c": {"Cr": 0.018, "Ni1": 0.023}}}, "ground_state": {"method": "r²SCAN", "program": "dft", "energy_above_hull_meV_per_atom": 42, "magnetic_order": "antiferromagnetic"}, "notes_on_the_results": {"notes": ["In the calculated order, spins are opposed in half of the Cr–Ni1 pairs at 2.56 Å and in all of the Cr–Cr pairs at 3.62 Å. An element's sites are numbered as they come in the structure. The real crystal's pattern can be another.", "Spin–orbit coupling is added to the collinear state by second variation. In r²SCAN the spin moments within atomic spheres are Cr ±2.26, Ni1 ±0.51 μB. The magnetic atoms are taken to be those of Cr and Ni1.", "The easiest direction is [1 −1 0]. Spins along c cost 1.05 meV per magnetic atom more, and along [110], the hardest, 2.21. The barrier between the first two is K = 7.04 MJ/m³, to within about 0.25 from the k-points and how they are summed. The order has less symmetry than the crystal, and this is for the domain whose spins are reversed by the shortest step along [1 −1 1] and kept by that along [111].", "In meV per magnetic atom, the energy along c less that along [1 −1 0] is made of +1.07 from spin–orbit coupling in second variation with smearing, +0.00 from removing the smearing and −0.02 from the dipolar fields between the atoms (without a sample's shape). Half the change in each element's spin–orbit energy is Cr +0.00, Ni −0.14, Ir +1.15. That splits what two elements cause together equally between them, and would add up to the first part if second order were exact.", "Orbital moments are means over a site's atoms, projected on orthogonalised (Löwdin) atomic orbitals, in second variation, and positive where parallel to the atom's spin.", "The dipolar part is summed over the spin density of the run without spin–orbit coupling. It leaves out each atom's field on itself, taking an atom to be all the points that lie nearest to it.", "In its projected form, r²SCAN sees the spin density only along the direction that is being tested, so a tilt of the spins away from that direction has no exchange field.", "The finest k-mesh has 4,000 points. The directions' energies are summed on it by tetrahedra, which have no smearing but converge more slowly with the k-mesh. The density, the spin and orbital moments and the elements' shares have a Gaussian smearing of 0.1 eV. The PAW data and the cutoff, of 627 eV, are the defaults of the DFT code."]}, "run_times": {"this_property": ["r²SCAN single point (8 atoms, 500 k-points, spin-polarised): 3.1 min on 4 vCPUs (Intel Xeon).", "NumPy and SciPy, dipolar sum over the spin density: 11 s on 4 vCPUs (Intel Xeon).", "r²SCAN single point with force-theorem magnetic anisotropy, continued from the converged state (8 atoms, 500 k-points, 4,000-point k-mesh for the non-self-consistent bands, spin-polarised): 43 min on 4 vCPUs (Intel Xeon).", "Together these used 3.1 vCPU-hours."]}}